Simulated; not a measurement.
{"series": "Responses to fields and strains: AlN with n P on anion sites, in a cell of 48 formula units, stress-free", "what_changes": "the number n", "about": "These values are gathered from the members' own records, and the series may have further members that aren't given here. A pair of members is compared in the methods that have both. The methods disagree on it if two put it in opposite orders, each by more than any stated margin, and it's otherwise too close to tell if one is within that margin. Signs are counted likewise. A percentage is null where the mean size is within the margin. Agreement between methods doesn't show that they're right.", "quantities": [{"quantity": "the wurtzite phase's static permittivity along c", "methods_and_checks": ["DFT, for one domain at 0 K, from structures that the learned potential PET-MAD proposed. Each functional has its own relaxations. Against measurements, the static permittivity of stress-free cells in r²SCAN+rVV10 had errors of −35 to +15% (9 values) in AlN and its alloys."], "members": [{"member": "n = 0 (Al48N48)", "r²SCAN+rVV10": 9.15, "r²SCAN": 9.17, "PBEsol": 9.79, "LDA": 9.53, "HSE06": 9.15}, {"member": "n = 1 (Al48PN47)", "r²SCAN+rVV10": 9.42, "r²SCAN": 9.43, "PBEsol": 10.11, "LDA": 9.85, "HSE06": 9.41}, {"member": "n = 2 (Al48P2N46)", "r²SCAN+rVV10": 9.88, "r²SCAN": 9.9, "PBEsol": 10.63, "LDA": 10.37, "HSE06": 9.86}, {"member": "n = 4 (Al48P4N44)", "r²SCAN+rVV10": 10.6, "r²SCAN": 10.62, "PBEsol": 11.45, "LDA": 11.19, "HSE06": 10.53}], "agreement": {"margin": 0.05, "all methods": {"on_each_member's_sign": {"agree": 4, "disagree": 0}, "on_each_pair's_order": {"agree": 6, "disagree": 0}}, "r²SCAN against r²SCAN+rVV10": {"on_each_member's_sign": {"agree": 4, "disagree": 0}, "on_each_pair's_order": {"agree": 6, "disagree": 0}, "mean_difference": 0.0175, "mean_absolute_difference_as_percent_of_the_mean_size": 0.2, "mean_absolute_difference_in_changes_between_members_as_percent_of_their_mean_size": 0.6}, "PBEsol against r²SCAN+rVV10": {"on_each_member's_sign": {"agree": 4, "disagree": 0}, "on_each_pair's_order": {"agree": 6, "disagree": 0}, "mean_difference": 0.732, "mean_absolute_difference_as_percent_of_the_mean_size": 7.5, "mean_absolute_difference_in_changes_between_members_as_percent_of_their_mean_size": 14.3}, "LDA against r²SCAN+rVV10": {"on_each_member's_sign": {"agree": 4, "disagree": 0}, "on_each_pair's_order": {"agree": 6, "disagree": 0}, "mean_difference": 0.472, "mean_absolute_difference_as_percent_of_the_mean_size": 4.8, "mean_absolute_difference_in_changes_between_members_as_percent_of_their_mean_size": 14.3}, "HSE06 against r²SCAN+rVV10": {"on_each_member's_sign": {"agree": 4, "disagree": 0}, "on_each_pair's_order": {"agree": 6, "disagree": 0}, "mean_difference": -0.025, "mean_absolute_difference_as_percent_of_the_mean_size": 0.3, "mean_absolute_difference_in_changes_between_members_as_percent_of_their_mean_size": 4.6}}}, {"quantity": "the wurtzite phase's e33, in C/m²", "methods_and_checks": ["DFT, for one domain at 0 K, from structures that the learned potential PET-MAD proposed. Each functional has its own relaxations. Against measurements, the constants e of stress-free cells in r²SCAN+rVV10 had errors of −13 to +24% (14 values) in AlN and its alloys."], "members": [{"member": "n = 0 (Al48N48)", "r²SCAN+rVV10": 1.51, "r²SCAN": 1.46, "PBEsol": 1.59, "LDA": 1.64, "HSE06": 1.53}, {"member": "n = 1 (Al48PN47)", "r²SCAN+rVV10": 1.5, "r²SCAN": 1.46, "PBEsol": 1.58, "LDA": 1.64, "HSE06": 1.52}, {"member": "n = 2 (Al48P2N46)", "r²SCAN+rVV10": 1.52, "r²SCAN": 1.47, "PBEsol": 1.58, "LDA": 1.65, "HSE06": 1.53}, {"member": "n = 4 (Al48P4N44)", "r²SCAN+rVV10": 1.54, "r²SCAN": 1.5, "PBEsol": 1.6, "LDA": 1.66, "HSE06": 1.54}], "agreement": {"margin": 0.015, "all methods": {"on_each_member's_sign": {"agree": 4, "disagree": 0}, "on_each_pair's_order": {"agree": 1, "disagree": 0, "too_close_to_tell": 5}}, "r²SCAN against r²SCAN+rVV10": {"on_each_member's_sign": {"agree": 4, "disagree": 0}, "on_each_pair's_order": {"agree": 3, "disagree": 0, "too_close_to_tell": 3}, "mean_difference": -0.045, "mean_absolute_difference_as_percent_of_the_mean_size": 3.0, "mean_absolute_difference_in_changes_between_members_as_percent_of_their_mean_size": 30.8}, "PBEsol against r²SCAN+rVV10": {"on_each_member's_sign": {"agree": 4, "disagree": 0}, "on_each_pair's_order": {"agree": 2, "disagree": 0, "too_close_to_tell": 4}, "mean_difference": 0.07, "mean_absolute_difference_as_percent_of_the_mean_size": 4.6, "mean_absolute_difference_in_changes_between_members_as_percent_of_their_mean_size": 61.5}, "LDA against r²SCAN+rVV10": {"on_each_member's_sign": {"agree": 4, "disagree": 0}, "on_each_pair's_order": {"agree": 2, "disagree": 0, "too_close_to_tell": 4}, "mean_difference": 0.13, "mean_absolute_difference_as_percent_of_the_mean_size": 8.6, "mean_absolute_difference_in_changes_between_members_as_percent_of_their_mean_size": 46.2}, "HSE06 against r²SCAN+rVV10": {"on_each_member's_sign": {"agree": 4, "disagree": 0}, "on_each_pair's_order": {"agree": 1, "disagree": 0, "too_close_to_tell": 5}, "mean_difference": 0.0125, "mean_absolute_difference_as_percent_of_the_mean_size": 0.8, "mean_absolute_difference_in_changes_between_members_as_percent_of_their_mean_size": 53.8}}}, {"quantity": "the wurtzite phase's d33 with its plane clamped, in pm/V", "methods_and_checks": ["DFT, for one domain at 0 K, from structures that the learned potential PET-MAD proposed. Each functional has its own relaxations. Against measurements, the constants d of stress-free cells in r²SCAN+rVV10 had errors of −22 to +28% (9 values) in AlN and its alloys."], "members": [{"member": "n = 0 (Al48N48)", "r²SCAN+rVV10": 3.92, "r²SCAN": 3.81, "PBEsol": 4.48, "LDA": 4.43, "HSE06": 4.02}, {"member": "n = 1 (Al48PN47)", "r²SCAN+rVV10": 4.01, "r²SCAN": 3.89, "PBEsol": 4.59, "LDA": 4.54, "HSE06": 4.1}, {"member": "n = 2 (Al48P2N46)", "r²SCAN+rVV10": 4.07, "r²SCAN": 3.97, "PBEsol": 4.61, "LDA": 4.57, "HSE06": 4.14}, {"member": "n = 4 (Al48P4N44)", "r²SCAN+rVV10": 4.27, "r²SCAN": 4.18, "PBEsol": 4.8, "LDA": 4.76, "HSE06": 4.3}], "agreement": {"margin": 0.05, "all methods": {"on_each_member's_sign": {"agree": 4, "disagree": 0}, "on_each_pair's_order": {"agree": 5, "disagree": 0, "too_close_to_tell": 1}}, "r²SCAN against r²SCAN+rVV10": {"on_each_member's_sign": {"agree": 4, "disagree": 0}, "on_each_pair's_order": {"agree": 6, "disagree": 0}, "mean_difference": -0.105, "mean_absolute_difference_as_percent_of_the_mean_size": 2.6, "mean_absolute_difference_in_changes_between_members_as_percent_of_their_mean_size": 9.0}, "PBEsol against r²SCAN+rVV10": {"on_each_member's_sign": {"agree": 4, "disagree": 0}, "on_each_pair's_order": {"agree": 5, "disagree": 0, "too_close_to_tell": 1}, "mean_difference": 0.553, "mean_absolute_difference_as_percent_of_the_mean_size": 13.6, "mean_absolute_difference_in_changes_between_members_as_percent_of_their_mean_size": 15.3}, "LDA against r²SCAN+rVV10": {"on_each_member's_sign": {"agree": 4, "disagree": 0}, "on_each_pair's_order": {"agree": 5, "disagree": 0, "too_close_to_tell": 1}, "mean_difference": 0.508, "mean_absolute_difference_as_percent_of_the_mean_size": 12.5, "mean_absolute_difference_in_changes_between_members_as_percent_of_their_mean_size": 11.7}, "HSE06 against r²SCAN+rVV10": {"on_each_member's_sign": {"agree": 4, "disagree": 0}, "on_each_pair's_order": {"agree": 5, "disagree": 0, "too_close_to_tell": 1}, "mean_difference": 0.0725, "mean_absolute_difference_as_percent_of_the_mean_size": 1.8, "mean_absolute_difference_in_changes_between_members_as_percent_of_their_mean_size": 20.7}}}, {"quantity": "the wurtzite phase's thickness coupling kt², in %", "methods_and_checks": ["DFT, for one domain at 0 K, from structures that the learned potential PET-MAD proposed. Each functional has its own relaxations. Against measurements, the coupling of stress-free cells in r²SCAN+rVV10 had errors of −4 to +94% (7 values) in AlN and its alloys."], "members": [{"member": "n = 0 (Al48N48)", "r²SCAN+rVV10": 6.8, "r²SCAN": 6.4, "PBEsol": 7.6, "LDA": 7.9, "HSE06": 7.1}, {"member": "n = 1 (Al48PN47)", "r²SCAN+rVV10": 6.7, "r²SCAN": 6.4, "PBEsol": 7.5, "LDA": 7.9, "HSE06": 7.0}, {"member": "n = 2 (Al48P2N46)", "r²SCAN+rVV10": 6.6, "r²SCAN": 6.3, "PBEsol": 7.2, "LDA": 7.6, "HSE06": 6.8}, {"member": "n = 4 (Al48P4N44)", "r²SCAN+rVV10": 6.5, "r²SCAN": 6.2, "PBEsol": 7.0, "LDA": 7.4, "HSE06": 6.6}], "agreement": {"margin": 0.15, "all methods": {"on_each_member's_sign": {"agree": 4, "disagree": 0}, "on_each_pair's_order": {"agree": 2, "disagree": 0, "too_close_to_tell": 4}}, "r²SCAN against r²SCAN+rVV10": {"on_each_member's_sign": {"agree": 4, "disagree": 0}, "on_each_pair's_order": {"agree": 2, "disagree": 0, "too_close_to_tell": 4}, "mean_difference": -0.325, "mean_absolute_difference_as_percent_of_the_mean_size": 4.9, "mean_absolute_difference_in_changes_between_members_as_percent_of_their_mean_size": 30.0}, "PBEsol against r²SCAN+rVV10": {"on_each_member's_sign": {"agree": 4, "disagree": 0}, "on_each_pair's_order": {"agree": 3, "disagree": 0, "too_close_to_tell": 3}, "mean_difference": 0.675, "mean_absolute_difference_as_percent_of_the_mean_size": 10.2, "mean_absolute_difference_in_changes_between_members_as_percent_of_their_mean_size": 110.0}, "LDA against r²SCAN+rVV10": {"on_each_member's_sign": {"agree": 4, "disagree": 0}, "on_each_pair's_order": {"agree": 3, "disagree": 0, "too_close_to_tell": 3}, "mean_difference": 1.05, "mean_absolute_difference_as_percent_of_the_mean_size": 15.8, "mean_absolute_difference_in_changes_between_members_as_percent_of_their_mean_size": 100.0}, "HSE06 against r²SCAN+rVV10": {"on_each_member's_sign": {"agree": 4, "disagree": 0}, "on_each_pair's_order": {"agree": 3, "disagree": 0, "too_close_to_tell": 3}, "mean_difference": 0.225, "mean_absolute_difference_as_percent_of_the_mean_size": 3.4, "mean_absolute_difference_in_changes_between_members_as_percent_of_their_mean_size": 70.0}}}, {"quantity": "the wurtzite phase's C33, in GPa", "methods_and_checks": ["DFT, for one domain at 0 K, from structures that the learned potential PET-MAD proposed. Each functional has its own relaxations. Against measurements, the stiffness of stress-free cells in r²SCAN+rVV10 had errors of −16 to +14% (19 values) in AlN and its alloys."], "members": [{"member": "n = 0 (Al48N48)", "r²SCAN+rVV10": 384.0, "r²SCAN": 384.0, "PBEsol": 354.0, "LDA": 371.0, "HSE06": 381.0}, {"member": "n = 1 (Al48PN47)", "r²SCAN+rVV10": 375.0, "r²SCAN": 374.0, "PBEsol": 345.0, "LDA": 361.0, "HSE06": 372.0}, {"member": "n = 2 (Al48P2N46)", "r²SCAN+rVV10": 372.0, "r²SCAN": 371.0, "PBEsol": 344.0, "LDA": 360.0, "HSE06": 370.0}, {"member": "n = 4 (Al48P4N44)", "r²SCAN+rVV10": 359.0, "r²SCAN": 358.0, "PBEsol": 333.0, "LDA": 349.0, "HSE06": 358.0}], "agreement": {"margin": 1.5, "all methods": {"on_each_member's_sign": {"agree": 4, "disagree": 0}, "on_each_pair's_order": {"agree": 5, "disagree": 0, "too_close_to_tell": 1}}, "r²SCAN against r²SCAN+rVV10": {"on_each_member's_sign": {"agree": 4, "disagree": 0}, "on_each_pair's_order": {"agree": 6, "disagree": 0}, "mean_difference": -0.75, "mean_absolute_difference_as_percent_of_the_mean_size": 0.2, "mean_absolute_difference_in_changes_between_members_as_percent_of_their_mean_size": 3.8}, "PBEsol against r²SCAN+rVV10": {"on_each_member's_sign": {"agree": 4, "disagree": 0}, "on_each_pair's_order": {"agree": 5, "disagree": 0, "too_close_to_tell": 1}, "mean_difference": -28.5, "mean_absolute_difference_as_percent_of_the_mean_size": 7.7, "mean_absolute_difference_in_changes_between_members_as_percent_of_their_mean_size": 17.9}, "LDA against r²SCAN+rVV10": {"on_each_member's_sign": {"agree": 4, "disagree": 0}, "on_each_pair's_order": {"agree": 5, "disagree": 0, "too_close_to_tell": 1}, "mean_difference": -12.2, "mean_absolute_difference_as_percent_of_the_mean_size": 3.3, "mean_absolute_difference_in_changes_between_members_as_percent_of_their_mean_size": 16.7}, "HSE06 against r²SCAN+rVV10": {"on_each_member's_sign": {"agree": 4, "disagree": 0}, "on_each_pair's_order": {"agree": 6, "disagree": 0}, "mean_difference": -2.25, "mean_absolute_difference_as_percent_of_the_mean_size": 0.6, "mean_absolute_difference_in_changes_between_members_as_percent_of_their_mean_size": 9.0}}}]}